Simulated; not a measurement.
{"formula": "RaMg2As2", "space_group": "P-3m1", "property": "relaxed structure and formation energy", "method": {"name": "r²SCAN+rVV10", "program": "dft", "known_error": "On compounds with a large volume per atom in our tests, it missed measured formation enthalpies by 0.06 eV per atom and volumes by 1.7% on average."}, "notes": ["A learned potential took the relaxation's first steps, and DFT finished it. No distortion of lower symmetry was looked for, except any that an order of spins or orbitals brings, so the crystal may be unstable against one.", "The values with spin–orbit coupling rest on a further run, with no atom moved. All the others leave it out.", "The hull is built from a list of measured and predicted phases of these elements, in the same method. Most of those were relaxed by a learned potential and then loosely by DFT, which in a few left the potential's cell as it was.", "The formation energy is relative to bcc Ra, hcp Mg and grey As.", "Nearly all the compounds of Ra from which the hull is built are copies of like elements' compounds, so a missing competing phase is likelier than usual.", "Radium has no stable isotope, so this crystal is radioactive.", "The gap in r²SCAN+rVV10 is typically 20 to 30% too narrow, by our tests."], "values": {"formation_energy_eV_per_atom": -1.082, "energy_above_hull_meV_per_atom": 0, "cohesive_energy_eV_per_atom": 3.37, "band_gap_eV": 1.44, "gap_is_direct": false, "least_direct_gap_eV": 1.68, "density_g_per_cm3": 5.06, "volume_Å3_per_atom": 27.85, "magnetic_order": "none", "formation_energy_with_spin_orbit_eV_per_atom": -1.084, "band_gap_with_spin_orbit_eV": 1.35, "least_direct_gap_with_spin_orbit_eV": 1.59, "dimensions_of_bonding": 3, "is_polar": false, "nearest_neighbours_Å": {"Mg–As": 2.69, "Ra–As": 3.42}, "neighbours": {"Ra": "6 As at 3.42 Å [RaAs₆ octahedron, angles 82 to 98°]", "Mg": "4 As (1 at 2.69 and 3 at 2.72 Å) [MgAs₄ tetrahedron]", "As": "4 Mg (1 at 2.69 and 3 at 2.72 Å) and 3 Ra at 3.42 Å"}, "shortest_distances_of_other_pairs_Å": {"Mg–Mg": 3.22, "Ra–Mg": 3.98}, "lowest_mixture_of_other_formulas": [{"formula": "Mg3As2", "space_group": "Ia-3", "share_of_atoms": 0.5, "formation_energy_eV_per_atom": -0.78, "structure_is_from": "the Materials Project"}, {"formula": "Ra2MgAs2", "space_group": "Ibam", "share_of_atoms": 0.5, "formation_energy_eV_per_atom": -1.163, "structure_is_by_analogy": true}], "energy_above_that_mixture_meV_per_atom": -111}, "structure": {"cell": {"a": 4.503, "c": 7.931}, "sites": [["Ra", "1a", 0, 0, 0], ["Mg", "2d", "1/3", "2/3", 0.3805], ["As", "2d", "1/3", "2/3", 0.72]], "relaxed_in": "r²SCAN+rVV10", "before_relaxation": {"source": "a guess, made by putting other elements into another crystal's structure, with its cell estimated from like compounds, by learned potentials and a fit to DFT's volumes", "space_group": "P-3m1", "cell": {"a": 4.519, "c": 8.149}, "sites": [["Ra", "1a", 0, 0, 0], ["Mg", "2d", "1/3", "2/3", 0.3812], ["As", "2d", "1/3", "2/3", 0.7138]]}}, "notes_on_the_results": {"notes": ["Through its 6 As, Ra shares edges with 6 Ra and 6 Mg, and corners with 12 Mg. Through its 4 As, Mg shares edges with 3 Ra and 3 Mg, and corners with 6 Ra and 6 Mg (Mg–As–Mg 112°).", "Another structure of this formula, one built by analogy with a form of BaZn₂As₂, in space group Pnma, lies 13 meV per atom above the crystal.", "The relaxed crystal is itself among the listed phases, one built by analogy with a form of BaMg₂As₂.", "No moments survive from a start with parallel spins.", "The band gap is indirect, from Γ to M. The least direct gap lies at Γ."]}, "run_times": {"relaxation_and_ground_state": ["The learned potential PET-MAD, first guess at the structure, which DFT may not use (5 atoms): 11 s on 4 vCPUs (Intel Xeon).", "r²SCAN+rVV10 single point, 3 runs (5 atoms): from 10 s (75 k-points) to 32 s (75 k-points, spin-polarised) on 4 vCPUs, summing to 55 s.", "r²SCAN+rVV10 relaxation (5 atoms, 75 k-points, 5 steps): 45 s on 4 vCPUs (Intel Xeon).", "r²SCAN+rVV10 single point with band energies, 2 runs (5 atoms, 75 k-points): 13 s (bands at 21 k-points) and 14 s (bands at 68 k-points) on 4 vCPUs.", "r²SCAN+rVV10+SOC single point with band energies (5 atoms, 75 k-points, bands at 8 k-points): 20 s on 4 vCPUs (AMD EPYC).", "Together these used 11 vCPU-minutes."]}}